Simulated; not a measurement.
{"formula": "LaMgPd4Sb2", "space_group": "R-3m", "property": "plasma frequency and Fermi velocity", "method": {"name": "r²SCAN", "program": "The DFT code and BoltzTraP2 26.3.1", "known_error": "In our tests on 28 metals, its plasma frequencies missed the measured ones by 13% in the median and were mostly too high, most of all in the magnets Fe and FeSn, at 1.7 and 2.6 times the measured."}, "notes": ["BoltzTraP2 interpolated the bands from 144 irreducible k-points. The sums over the Fermi surface are at 300 K, without spin–orbit coupling. The plasma frequency is Drude's, unscreened. All electrons are taken to have one mean free path λ, which isn't calculated. Correlations that make electrons heavier are left out."], "values": {"plasma_frequency_eV": 4.05, "rms_fermi_velocity_1e5_m_per_s": 5.84, "resistivity_times_mean_free_path_1e-16_ohm_m2": 18.7, "lowest_plasma_frequency_eV": 1.99, "highest_plasma_frequency_eV": 4.76, "resistivity_times_mean_free_path_along_best_axis_1e-16_ohm_m2": 14.1, "resistivity_times_mean_free_path_along_worst_axis_1e-16_ohm_m2": 53.7}, "structure": {"cell": {"a": 4.549, "c": 26.442}, "sites": [["La", "3a", 0, 0, 0], ["Mg", "3b", 0, 0, 0.5], ["Pd", "6c", 0, 0, 0.1394], ["Pd", "6c", 0, 0, 0.4027], ["Sb", "6c", 0, 0, 0.2453]], "relaxed_in": "r²SCAN", "starting_structure": "a calculated one from the Alexandria database"}, "ground_state": {"method": "r²SCAN", "program": "dft", "energy_above_hull_meV_per_atom": 80, "magnetic_order": "none"}, "notes_on_the_results": {"notes": ["The plasma frequency is 4.76 eV in the ab plane and 1.99 along c, with a root mean square of 4.05. On their own k-mesh, these sums have 0.36 states per eV and atom at the Fermi level.", "The resistivity times λ is 14.1 × 10⁻¹⁶ Ω m² in the ab plane and 53.7 along c, with a harmonic mean of 18.7."]}, "run_times": {"this_property": ["r²SCAN single point with band energies (8 atoms, 338 k-points, bands at 58 k-points): 12 s on 4 vCPUs (AMD EPYC).", "r²SCAN single point with band energies, 2 runs (8 atoms, 338 k-points): 9 s (bands at 144 k-points) and 16 s (bands at 320 k-points) on 16 vCPUs (AMD EPYC).", "BoltzTraP2, band interpolation and Boltzmann transport, 2 runs (8 atoms, 6 bands): 5 s (58 irreducible k-points) and 5 s (144 irreducible k-points) on 4 vCPUs (Intel Xeon).", "Together these used 8.1 vCPU-minutes."]}}